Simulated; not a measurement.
{"formula": "NbSn2", "space_group": "P6_222", "property": "orbital make-up of the electronic states", "method": {"name": "r²SCAN, with Löwdin's projections of the states", "program": "our DFT code", "known_error": "In our tests on 61 crystals, our DFT code and VASP agreed within 0.05 eV on a centre and 1 point on a share nine times in ten, but another choice of orbitals often changes a share by 10 to 60% of itself, and typically moves a centre by 0.1 eV, or by 0.3 for an early metal's d and 0.7 for a metal's p."}, "notes": ["Our DFT code projects the states on free atoms' orbitals, made orthogonal by Löwdin's method, and our own script averages over energy, so counts and shares are approximate.", "A shell's centre is the mean energy of the middle 80% of its filled states, over all its element's atoms, and its marks are the means around their 10% and 90% points. Its count includes its share of the bonds, so a formally empty shell has one too.", "Energies are from the Fermi level, and states are counted down to −17 eV. A shell may have gaps between its marks, so its centre is a mean and needn't be a level. Weight in a distant band can pull a mark far out, and the centre too.", "Densities of states are of both spins, and are converged to about 5%, except beside narrow peaks and in dips. Those at the Fermi level are averaged over about 0.1 eV, so beside a steep edge they take in its tail.", "The rest of the states lies in shells that aren't named, such as most elements' outer s, or in no orbital, as between the atoms. Most metals' empty p shells aren't projected on, so their neighbours' counts and shares take in part of that weight.", "These states are calculated without spin–orbit coupling, which would split Sn 5p."], "values": {"filled_shells": {"Nb 4d": {"electrons_per_atom": 4.5, "centre_eV": -2.08, "lower_mark_eV": -5.8, "upper_mark_eV": -0.5}, "Sn 5s": {"electrons_per_atom": 1.3, "centre_eV": -7.74, "lower_mark_eV": -10.8, "upper_mark_eV": -3.0}, "Sn 5p": {"electrons_per_atom": 2.6, "centre_eV": -3.77, "lower_mark_eV": -8.7, "upper_mark_eV": -1.4}}, "states_at_the_fermi_level_per_eV_per_atom": 0.68, "mean_states_per_eV_per_atom_in_ranges_from_the_fermi_level": {"−1.5 to 0 eV": 0.48, "−0.3 to 0 eV": 0.44, "0 to 0.3 eV": 0.51, "0 to 1.5 eV": 0.49}, "shares_at_the_fermi_level_percent": {"Nb 4d": 78, "Sn 5p": 17, "Sn 5s": 3, "the rest": 3}, "states_at_the_fermi_level_per_eV_per_atom_of_its_element": {"Nb 4d": 1.59, "Sn 5s": 0.032, "Sn 5p": 0.17}}, "structure": {"cell": {"a": 5.377, "c": 7.442}, "sites": [["Nb", "3c", 0.5, 0, 0], ["Sn", "6i", 0.1673, 0.3346, 0]], "relaxed_in": "r²SCAN", "starting_structure": "a calculated one from the Alexandria database"}, "ground_state": {"method": "r²SCAN", "program": "our DFT code", "energy_above_hull_meV_per_atom": 34, "magnetic_order": "none"}, "notes_on_the_results": {"notes": ["Within 1.5 eV of the Fermi level the density of states, per eV and atom and averaged over about 0.1 eV, is highest (1.05) at the lower end of that range. Within 1.5 eV of the Fermi level it is lowest (0.10) at +0.80 eV.", "The remaining notes are on the crystal's structure and ground state.", "The crystal lies 34 meV per atom above another structure of this formula, a measured one (COD 1528219) in space group Fddd."]}, "run_times": {"this_property": ["Our DFT code, r²SCAN single point with density of states (9 atoms, 320 k-points, 1,764-point k-mesh for the density of states): 12 s on 16 vCPUs (AMD EPYC)."]}}